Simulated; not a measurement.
{"formula": "HfGeO4", "space_group": "I4_1/a", "property": "phonon spectrum", "method": {"name": "harmonic phonons by finite displacements in r²SCAN", "program": "The DFT code for the forces and phonopy 4.13 for the interpolation, with our own scripts for the force constants and sums", "known_error": "In our tests of r²SCAN on insulators without moments, the highest optical frequency at Γ, without any longitudinal shift, was typically 1.3% from the measured one (91 crystals) and the entropy at 298 K 1.2% (62), with nine in ten within about 6 and 4%, but one soft polar mode was 30% too low."}, "notes": ["The force constants are from frozen waves at 10 distinct wavevectors, on a superlattice that is at least 13 Å across.", "The LO–TO splitting is from Born charges and ε∞ found by perturbation theory with r²SCAN.", "The optical frequencies at Γ are without the shift of the longitudinal modes.", "The sums over the modes are given whether or not the crystal survives to each temperature, and leave out anharmonicity and thermal expansion.", "An instability between the calculated wavevectors could be missed, as could a weak one to a uniform strain.", "The Debye temperature is that of a Debye spectrum with the same mean frequency, and can lie far from the usual one, which rests on the sound waves.", "The dispersion's lines are in the reciprocal axes of the conventional cell, and run from Γ up to the wave that doubles the primitive cell. At ζ = 0 the longitudinal modes have their shift for that direction.", "Wavevectors q are in the reciprocal axes of the conventional cell.", "The values leave out spin–orbit coupling.", "The remaining notes are on the crystal's structure and ground state.", "The gap in r²SCAN is typically 20 to 30% too narrow, by our tests."], "structure": {"origin_choice": 2, "cell": {"a": 4.854, "c": 10.52}, "sites": [["Hf", "4a", 0, 0.25, 0.125], ["Ge", "4b", 0, 0.25, 0.625], ["O", "16f", 0.1725, 0.0183, 0.2933]], "relaxed_in": "r²SCAN", "starting_structure": "a measured one from the Crystallography Open Database"}, "values": {"has_imaginary_modes": false, "highest_frequency_cm-1": 838, "optical_frequencies_at_gamma_cm-1": [144, 144, 147, 171, 205, 205, 239, 239, 256, 262, 262, 278, 299, 356, 378, 378, 386, 409, 439, 439, 499, 499, 522, 568, 637, 692, 692, 700, 729, 767, 785, 785, 800], "highest_longitudinal_frequency_at_gamma_cm-1": 830, "frequencies_at_zone_boundary_cm-1": {"q = (0, 0, 1)": [78, 78, 116, 116, 151, 151, 190, 190, 192, 192, 221, 221, 246, 246, 322, 322, 364, 364, 402, 402, 444, 444, 495, 495, 516, 516, 631, 631, 688, 688, 741, 741, 788, 788, 788, 788], "q = (1/2, 0, 1/2)": [94, 111, 123, 137, 159, 183, 199, 204, 218, 226, 236, 242, 256, 261, 288, 318, 320, 363, 377, 392, 444, 447, 503, 505, 527, 536, 557, 596, 662, 699, 728, 761, 771, 789, 805, 835], "q = (1/2, 1/2, 0)": [109, 109, 120, 120, 148, 148, 190, 190, 237, 237, 269, 269, 271, 271, 288, 288, 367, 367, 386, 386, 444, 444, 503, 503, 532, 532, 555, 555, 688, 688, 721, 721, 797, 797, 805, 805]}, "dispersion_cm-1": {"(ζ, 0, 0)": {"ζ = 0": [0, 0, 0, 144, 144, 147, 171, 205, 239, 239, 256, 256, 262, 278, 291, 299, 356, 378, 378, 386, 409, 439, 499, 499, 522, 522, 568, 637, 692, 699, 729, 767, 785, 785, 800, 830], "ζ = 1/2": [95, 102, 127, 138, 156, 189, 192, 207, 213, 231, 236, 248, 251, 260, 291, 297, 327, 363, 379, 396, 440, 475, 483, 510, 524, 532, 558, 597, 662, 700, 728, 754, 783, 784, 806, 835], "ζ = 1": [78, 78, 116, 116, 151, 151, 190, 190, 192, 192, 221, 221, 246, 246, 322, 322, 364, 364, 402, 402, 444, 444, 495, 495, 516, 516, 631, 631, 688, 688, 741, 741, 788, 788, 788, 788]}, "(ζ, ζ, 0)": {"ζ = 0": [0, 0, 0, 144, 144, 147, 171, 205, 239, 239, 256, 256, 262, 278, 291, 299, 356, 378, 378, 386, 409, 439, 499, 499, 522, 522, 568, 637, 692, 699, 729, 767, 785, 785, 800, 830], "ζ = 1/4": [78, 78, 132, 132, 151, 159, 186, 222, 223, 232, 243, 246, 259, 273, 296, 314, 331, 383, 386, 391, 398, 464, 493, 508, 525, 530, 557, 600, 685, 705, 728, 734, 787, 788, 800, 833], "ζ = 1/2": [109, 109, 120, 120, 148, 148, 190, 190, 237, 237, 269, 269, 271, 271, 288, 288, 367, 367, 386, 386, 444, 444, 503, 503, 532, 532, 555, 555, 688, 688, 721, 721, 797, 797, 805, 805]}, "(0, 0, ζ)": {"ζ = 0": [0, 0, 0, 144, 144, 147, 171, 205, 205, 239, 239, 256, 262, 262, 299, 356, 378, 378, 382, 386, 409, 439, 439, 499, 499, 568, 637, 645, 692, 692, 729, 751, 767, 785, 785, 800], "ζ = 1/2": [48, 48, 97, 133, 133, 149, 168, 201, 201, 228, 228, 239, 256, 256, 306, 345, 368, 368, 389, 409, 424, 442, 442, 508, 508, 550, 631, 640, 690, 690, 733, 748, 775, 787, 787, 797], "ζ = 1": [78, 78, 116, 116, 151, 151, 190, 190, 192, 192, 221, 221, 246, 246, 322, 322, 364, 364, 402, 402, 444, 444, 495, 495, 516, 516, 631, 631, 688, 688, 741, 741, 788, 788, 788, 788]}}, "density_of_states": {"bin_width_cm-1": 50, "percent_of_modes": [0, 3, 9, 8, 11, 9, 5, 10, 3, 5, 9, 4, 1, 4, 5, 8, 5]}, "mean_frequency_cm-1": 412, "mean_frequency_by_element_cm-1": {"Hf": 164, "Ge": 297, "O": 503}, "debye_temperature_of_the_mean_frequency_K": 791, "widest_gap_cm-1": 11, "branch_groups": [{"branches": 28, "range_cm-1": [0, 645], "kinetic_energy_percent": {"O": 60, "Hf": 21, "Ge": 19}}, {"branches": 8, "range_cm-1": [656, 838], "kinetic_energy_percent": {"O": 91}}], "zero_point_energy_meV_per_atom": 76.7, "vibrational_free_energy_meV_per_atom": {"50 K": 77, "100 K": 75, "200 K": 68, "298 K": 54, "600 K": -22, "1000 K": -177}, "vibrational_entropy_J_per_K_mol_atoms": {"50 K": 0.8, "100 K": 3.6, "200 K": 10.4, "298 K": 16.7, "600 K": 31.0, "1000 K": 43.0}, "isochoric_heat_capacity_J_per_K_mol_atoms": {"50 K": 2.0, "100 K": 6.5, "200 K": 13.6, "298 K": 17.8, "600 K": 22.6, "1000 K": 24.0}, "isochoric_specific_heat_at_298_K_J_per_g_K": 0.338, "mean_on_site_force_constant_N_per_m": {"Hf": 358, "Ge": 522, "O": 277}, "rms_displacement_along_one_axis_at_298_K_Å": {"Hf": 0.052, "Ge": 0.055, "O": 0.069}, "rms_displacement_along_one_axis_at_0_K_Å": {"Hf": 0.026, "Ge": 0.033, "O": 0.051}, "rms_displacement_by_axis_at_298_K_Å": {"Hf": {"c": 0.051, "perpendicular to c": 0.053}, "Ge": {"c": 0.061, "perpendicular to c": 0.051}, "O": {"c": 0.068, "perpendicular to c": 0.069}}}, "ground_state": {"method": "r²SCAN", "program": "dft", "energy_above_hull_meV_per_atom": 0, "magnetic_order": "none"}, "notes_on_the_results": {"notes": ["The zone's boundary is listed only where a wave doubles the cell. The softest mode there has 68% of its kinetic energy on Hf, 21% on Ge and 11% on O, and moves the atoms mostly perpendicular to c. Hf moves furthest."]}, "run_times": {"this_property": ["r²SCAN single point, 11 runs (12 atoms, 128 k-points): 9 to 19 s each on 4 vCPUs (AMD EPYC), summing to 3.1 min.", "r²SCAN single point, 87 runs: from 9 s (24 atoms, 64 k-points) to 35 s (48 atoms, 32 k-points) on 16 vCPUs (AMD EPYC), summing to 31 min.", "r²SCAN DFPT permittivity and Born charges with their ground state (12 atoms, 75 k-points, further k-points of its own for the field's response): 9 s on 16 vCPUs (AMD EPYC).", "phonopy, phonon spectrum and thermal properties from given force constants (12 atoms): 9 s on 4 vCPUs (AMD EPYC).", "phonopy, phonon density of states from given force constants (12 atoms): 5 s on 4 vCPUs (AMD EPYC).", "phonopy, phonon dispersion from given force constants (12 atoms): 3 s on 4 vCPUs (AMD EPYC).", "Together these used 8.6 vCPU-hours."]}}